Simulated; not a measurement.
{"material": "amorphous Zr₀.₆Sm₀.₄O₁.₈ on 4H-SiC", "family": "amorphous insulators on GaN and silicon carbide", "design": {"channel": "4H-SiC", "host": "Zr", "guest": "Sm", "share": 0.4, "nitrogen": 0}, "what": "one periodic stack of amorphous Zr₀.₆Sm₀.₄O₁.₈ and 4H-SiC(0001), with two interfaces", "formula": "Sm14Zr21C120H24O75Si120", "method": "Quenched from the melt with the learned potential PET-MAD, and partly relaxed in r²SCAN (our DFT code) with the channel's inner planes held. The barriers use this stack's line-up, HSE06 edges for the channel, and dielectric-dependent PBE0 edges for the vibrating glass. The channel is two mirrored halves, whose backs are capped with hydrogen and face each other across a gap.", "check_against_measurements": {"summary": "Barriers for holes were compared with 18 photoemission values from three groups, mostly of simple oxides on GaN. A change of insulator within one group's values was 0.63 eV off, against 1.03 eV for predicting no change, but among the metal oxides alone it was hardly better than predicting no change. Barriers for electrons failed the same check (1.6 eV off, no better than no change), and oxynitrides, the interface's own dipole and the other properties are unchecked.", "properties": {"barrier for holes": {"bar": "missed, with an error in a change of 0.63 eV, where 0.5 was allowed and predicting no change gives 1.03", "least_change_taken_as_resolved": "0.65 eV"}}, "failed": {"barrier for electrons": "an error in a change of 1.63 eV, against a bar of 0.50 and 1.60 for predicting no change"}}, "known_limit": "Against 12 measured cases on GaN and SiC, ten of this method's conduction edges were within about 0.8 eV, as often high as low. MgO's was about 3 eV too low, and that of an oxide of Al and Ti 1.5 eV too high. So a change in the barrier for electrons between insulators was no better than predicting none. Where our DFT code holds a lanthanide's 4f shell in the core, it uses pslibrary's PAW files with an added f projector. That projector was set by agreement with VASP, so a repeat in VASP isn't wholly independent.", "caveats": ["The learned potential treated Sm as Y. DFT has Sm with its 4f shell in the core, so the edges leave out any 4f levels.", "By our own rule, a cell is partly crystallised if its cations' strongest Bragg peak is over half a perfect crystal's. Glassy ones have 0.15 to 0.4 of it, and some lie between.", "The hybrid's gaps of these glasses can miss those of real films by about 2 eV either way. Silica's is 9.9 eV against a measured 8.9 (Afanas'ev and Stesmans, 2000), and MgO's barriers on GaN are 2.3 eV for holes and 0.1 for electrons, against a measured 1.2 and 2.8 (Supardan and colleagues, 2019)."], "quench_ps": 13.8, "partly_crystallised": false, "strongest_bragg_peak_of_the_cations": 0.404, "barriers_ev": {"electrons": 0.365, "holes": 2.252}, "r2scan_gap_at_one_k_point_ev": 2.585, "largest_force_left_ev_angstrom": 0.041, "structure_from_learned_potential": {"lattice_angstrom": [[9.228, 5.328, 0.0], [-9.228, 5.328, 0.0], [0.0, 0.0, 44.313]], "sites_fractional": [["Si", 0.0024, 0.5025, 0.6169], ["Si", 0.1666, 0.833, 0.6183], ["Si", 0.0036, 0.0042, 0.6194], ["Si", 0.1713, 0.3377, 0.6193], ["Si", 0.3377, 0.6711, 0.618], ["Si", 0.3324, 0.1664, 0.6193], ["Si", 0.5003, 0.5016, 0.618], ["Si", 0.669, 0.8435, 0.6191], ["Si", 0.5019, 0.005, 0.6186], ["Si", 0.6679, 0.3389, 0.6204], ["Si", 0.8345, 0.6699, 0.6177], ["Si", 0.8378, 0.1723, 0.6183], ["C", 0.1693, 0.6691, 0.604], ["C", 0.3334, 0.0009, 0.6048], ["C", 0.1682, 0.1698, 0.6048], ["C", 0.3349, 0.5027, 0.604], ["C", 0.5025, 0.839, 0.6042], ["C", 0.4998, 0.3337, 0.6049], ["C", 0.6677, 0.6722, 0.6053], ["C", 0.8375, 0.0048, 0.6046], ["C", 0.6693, 0.1717, 0.6051], ["C", 0.8346, 0.503, 0.6043], ["C", 0.0017, 0.8367, 0.6045], ["C", 0.0043, 0.3367, 0.6043], ["Si", 0.1672, 0.6672, 0.5614], ["Si", 0.3333, 0.0001, 0.5619], ["Si", 0.1668, 0.1673, 0.562], ["Si", 0.3333, 0.5, 0.5616], ["Si", 0.5006, 0.8344, 0.5616], ["Si", 0.4997, 0.333, 0.5621], ["Si", 0.6667, 0.6678, 0.562], ["Si", 0.8341, 0.0007, 0.5618], ["Si", 0.667, 0.1677, 0.5621], ["Si", 0.8331, 0.5001, 0.5616], ["Si", 0.0003, 0.8341, 0.5617], ["Si", 0.0008, 0.3336, 0.5616], ["C", 0.1667, 0.5, 0.5475], ["C", 0.3333, 0.8333, 0.5475], ["C", 0.1667, 1.0, 0.5475], ["C", 0.3333, 0.3333, 0.5475], ["C", 0.5, 0.6667, 0.5475], ["C", 0.5, 0.1667, 0.5475], ["C", 0.6667, 0.5, 0.5475], ["C", 0.8333, 0.8333, 0.5475], ["C", 0.6667, 1.0, 0.5475], ["C", 0.8333, 0.3333, 0.5475], ["C", 0.0, 0.6667, 0.5475], ["C", 0.0, 0.1667, 0.5475], ["Si", 0.1667, 0.5, 0.5048], ["Si", 0.3333, 0.8333, 0.5048], ["Si", 0.1667, 1.0, 0.5048], ["Si", 0.3333, 0.3333, 0.5048], ["Si", 0.5, 0.6667, 0.5048], ["Si", 0.5, 0.1667, 0.5048], ["Si", 0.6667, 0.5, 0.5048], ["Si", 0.8333, 0.8333, 0.5048], ["Si", 0.6667, 1.0, 0.5048], ["Si", 0.8333, 0.3333, 0.5048], ["Si", 0.0, 0.6667, 0.5048], ["Si", 0.0, 0.1667, 0.5048], ["C", 0.1667, 0.6667, 0.4905], ["C", 0.3333, 0.0, 0.4905], ["C", 0.1667, 0.1667, 0.4905], ["C", 0.3333, 0.5, 0.4905], ["C", 0.5, 0.8333, 0.4905], ["C", 0.5, 0.3333, 0.4905], ["C", 0.6667, 0.6667, 0.4905], ["C", 0.8333, 0.0, 0.4905], ["C", 0.6667, 0.1667, 0.4905], ["C", 0.8333, 0.5, 0.4905], ["C", 0.0, 0.8333, 0.4905], ["C", 0.0, 0.3333, 0.4905], ["Si", 0.1667, 0.6667, 0.4479], ["Si", 0.3333, 0.0, 0.4479], ["Si", 0.1667, 0.1667, 0.4479], ["Si", 0.3333, 0.5, 0.4479], ["Si", 0.5, 0.8333, 0.4479], ["Si", 0.5, 0.3333, 0.4479], ["Si", 0.6667, 0.6667, 0.4479], ["Si", 0.8333, 0.0, 0.4479], ["Si", 0.6667, 0.1667, 0.4479], ["Si", 0.8333, 0.5, 0.4479], ["Si", 0.0, 0.8333, 0.4479], ["Si", 0.0, 0.3333, 0.4479], ["C", 1.0, 0.5, 0.4339], ["C", 0.1667, 0.8333, 0.4339], ["C", 0.0, 0.0, 0.4339], ["C", 0.1667, 0.3333, 0.4339], ["C", 0.3333, 0.6667, 0.4339], ["C", 0.3333, 0.1667, 0.4339], ["C", 0.5, 0.5, 0.4339], ["C", 0.6667, 0.8333, 0.4339], ["C", 0.5, 1.0, 0.4339], ["C", 0.6667, 0.3333, 0.4339], ["C", 0.8333, 0.6667, 0.4339], ["C", 0.8333, 0.1667, 0.4339], ["Si", 1.0, 0.5, 0.3911], ["Si", 0.1667, 0.8333, 0.3911], ["Si", 0.0, 0.0, 0.3911], ["Si", 0.1667, 0.3333, 0.3911], ["Si", 0.3333, 0.6667, 0.3911], ["Si", 0.3333, 0.1667, 0.3911], ["Si", 0.5, 0.5, 0.3911], ["Si", 0.6667, 0.8333, 0.3911], ["Si", 0.5, 1.0, 0.3911], ["Si", 0.6667, 0.3333, 0.3911], ["Si", 0.8333, 0.6667, 0.3911], ["Si", 0.8333, 0.1667, 0.3911], ["C", 0.1667, 0.6667, 0.3769], ["C", 0.3333, 0.0, 0.3769], ["C", 0.1667, 0.1667, 0.3769], ["C", 0.3333, 0.5, 0.3769], ["C", 0.5, 0.8333, 0.3769], ["C", 0.5, 0.3333, 0.3769], ["C", 0.6667, 0.6667, 0.3769], ["C", 0.8333, 0.0, 0.3769], ["C", 0.6667, 0.1667, 0.3769], ["C", 0.8333, 0.5, 0.3769], ["C", 0.0, 0.8333, 0.3769], ["C", 0.0, 0.3333, 0.3769], ["H", 0.1667, 0.6667, 0.3528], ["H", 0.3333, 0.0, 0.3528], ["H", 0.1667, 0.1667, 0.3528], ["H", 0.3333, 0.5, 0.3528], ["H", 0.5, 0.8333, 0.3528], ["H", 0.5, 0.3333, 0.3528], ["H", 0.6667, 0.6667, 0.3528], ["H", 0.8333, 0.0, 0.3528], ["H", 0.6667, 0.1667, 0.3528], ["H", 0.8333, 0.5, 0.3528], ["H", 0.0, 0.8333, 0.3528], ["H", 0.0, 0.3333, 0.3528], ["Si", 0.0028, 0.5062, 0.9998], ["Si", 0.162, 0.8357, 0.9974], ["Si", 0.9969, 0.9947, 0.0012], ["Si", 0.1678, 0.3411, 0.9993], ["Si", 0.3335, 0.6736, 0.0003], ["Si", 0.3337, 0.175, 0.9995], ["Si", 0.4963, 0.5052, 0.9988], ["Si", 0.6666, 0.8339, 0.9994], ["Si", 0.5005, 0.0031, 0.9994], ["Si", 0.6687, 0.3353, 0.9991], ["Si", 0.829, 0.6643, 0.9989], ["Si", 0.8366, 0.1659, 0.9995], ["C", 0.1674, 0.6732, 0.0137], ["C", 0.3317, 0.0032, 0.0125], ["C", 0.1636, 0.1695, 0.0132], ["C", 0.3322, 0.5042, 0.014], ["C", 0.5012, 0.8374, 0.014], ["C", 0.5024, 0.3392, 0.0132], ["C", 0.6649, 0.6667, 0.0135], ["C", 0.8333, 1.0, 0.0144], ["C", 0.669, 0.1685, 0.0131], ["C", 0.833, 0.5015, 0.0138], ["C", 0.9966, 0.8296, 0.0141], ["C", 0.0002, 0.336, 0.0136], ["Si", 0.1668, 0.6684, 0.0565], ["Si", 0.3327, 0.0001, 0.056], ["Si", 0.1661, 0.1674, 0.0564], ["Si", 0.3331, 0.5006, 0.0567], ["Si", 0.5002, 0.8341, 0.0566], ["Si", 0.5008, 0.3347, 0.0563], ["Si", 0.6663, 0.6664, 0.0564], ["Si", 0.8332, 0.0, 0.0569], ["Si", 0.6672, 0.167, 0.0564], ["Si", 0.8331, 0.5004, 0.0565], ["Si", 0.9994, 0.832, 0.0567], ["Si", 0.0001, 0.3336, 0.0565], ["C", 0.1667, 0.5, 0.0709], ["C", 0.3333, 0.8333, 0.0709], ["C", 0.1667, 1.0, 0.0709], ["C", 0.3333, 0.3333, 0.0709], ["C", 0.5, 0.6667, 0.0709], ["C", 0.5, 0.1667, 0.0709], ["C", 0.6667, 0.5, 0.0709], ["C", 0.8333, 0.8333, 0.0709], ["C", 0.6667, 1.0, 0.0709], ["C", 0.8333, 0.3333, 0.0709], ["C", 0.0, 0.6667, 0.0709], ["C", 0.0, 0.1667, 0.0709], ["Si", 0.1667, 0.5, 0.1136], ["Si", 0.3333, 0.8333, 0.1136], ["Si", 0.1667, 1.0, 0.1136], ["Si", 0.3333, 0.3333, 0.1136], ["Si", 0.5, 0.6667, 0.1136], ["Si", 0.5, 0.1667, 0.1136], ["Si", 0.6667, 0.5, 0.1136], ["Si", 0.8333, 0.8333, 0.1136], ["Si", 0.6667, 1.0, 0.1136], ["Si", 0.8333, 0.3333, 0.1136], ["Si", 0.0, 0.6667, 0.1136], ["Si", 0.0, 0.1667, 0.1136], ["C", 0.1667, 0.6667, 0.1279], ["C", 0.3333, 0.0, 0.1279], ["C", 0.1667, 0.1667, 0.1279], ["C", 0.3333, 0.5, 0.1279], ["C", 0.5, 0.8333, 0.1279], ["C", 0.5, 0.3333, 0.1279], ["C", 0.6667, 0.6667, 0.1279], ["C", 0.8333, 0.0, 0.1279], ["C", 0.6667, 0.1667, 0.1279], ["C", 0.8333, 0.5, 0.1279], ["C", 0.0, 0.8333, 0.1279], ["C", 0.0, 0.3333, 0.1279], ["Si", 0.1667, 0.6667, 0.1705], ["Si", 0.3333, 0.0, 0.1705], ["Si", 0.1667, 0.1667, 0.1705], ["Si", 0.3333, 0.5, 0.1705], ["Si", 0.5, 0.8333, 0.1705], ["Si", 0.5, 0.3333, 0.1705], ["Si", 0.6667, 0.6667, 0.1705], ["Si", 0.8333, 0.0, 0.1705], ["Si", 0.6667, 0.1667, 0.1705], ["Si", 0.8333, 0.5, 0.1705], ["Si", 0.0, 0.8333, 0.1705], ["Si", 0.0, 0.3333, 0.1705], ["C", 1.0, 0.5, 0.1845], ["C", 0.1667, 0.8333, 0.1845], ["C", 0.0, 0.0, 0.1845], ["C", 0.1667, 0.3333, 0.1845], ["C", 0.3333, 0.6667, 0.1845], ["C", 0.3333, 0.1667, 0.1845], ["C", 0.5, 0.5, 0.1845], ["C", 0.6667, 0.8333, 0.1845], ["C", 0.5, 1.0, 0.1845], ["C", 0.6667, 0.3333, 0.1845], ["C", 0.8333, 0.6667, 0.1845], ["C", 0.8333, 0.1667, 0.1845], ["Si", 1.0, 0.5, 0.2273], ["Si", 0.1667, 0.8333, 0.2273], ["Si", 0.0, 0.0, 0.2273], ["Si", 0.1667, 0.3333, 0.2273], ["Si", 0.3333, 0.6667, 0.2273], ["Si", 0.3333, 0.1667, 0.2273], ["Si", 0.5, 0.5, 0.2273], ["Si", 0.6667, 0.8333, 0.2273], ["Si", 0.5, 1.0, 0.2273], ["Si", 0.6667, 0.3333, 0.2273], ["Si", 0.8333, 0.6667, 0.2273], ["Si", 0.8333, 0.1667, 0.2273], ["C", 0.1667, 0.6667, 0.2415], ["C", 0.3333, 0.0, 0.2415], ["C", 0.1667, 0.1667, 0.2415], ["C", 0.3333, 0.5, 0.2415], ["C", 0.5, 0.8333, 0.2415], ["C", 0.5, 0.3333, 0.2415], ["C", 0.6667, 0.6667, 0.2415], ["C", 0.8333, 0.0, 0.2415], ["C", 0.6667, 0.1667, 0.2415], ["C", 0.8333, 0.5, 0.2415], ["C", 0.0, 0.8333, 0.2415], ["C", 0.0, 0.3333, 0.2415], ["H", 0.1667, 0.6667, 0.2657], ["H", 0.3333, 0.0, 0.2657], ["H", 0.1667, 0.1667, 0.2657], ["H", 0.3333, 0.5, 0.2657], ["H", 0.5, 0.8333, 0.2657], ["H", 0.5, 0.3333, 0.2657], ["H", 0.6667, 0.6667, 0.2657], ["H", 0.8333, 0.0, 0.2657], ["H", 0.6667, 0.1667, 0.2657], ["H", 0.8333, 0.5, 0.2657], ["H", 0.0, 0.8333, 0.2657], ["H", 0.0, 0.3333, 0.2657], ["O", 0.7673, 0.2233, 0.707], ["O", 0.0229, 0.738, 0.8988], ["O", 0.1416, 0.5299, 0.8048], ["Zr", 0.1771, 0.1505, 0.6889], ["O", 0.3499, 0.1858, 0.8426], ["O", 0.8386, 0.6736, 0.6553], ["O", 0.5528, 0.9194, 0.7914], ["O", 0.1487, 0.8439, 0.9602], ["O", 0.3792, 0.1185, 0.7838], ["O", 0.5996, 0.3464, 0.7359], ["Zr", 0.2928, 0.2389, 0.8814], ["Zr", 0.665, 0.0324, 0.6871], ["O", 0.5622, 0.66, 0.7068], ["O", 0.491, 0.9108, 0.7143], ["Zr", 0.738, 0.1215, 0.806], ["O", 0.8938, 0.2324, 0.8414], ["Sm", 0.6009, 0.1846, 0.8785], ["Sm", 0.3242, 0.9354, 0.6919], ["O", 0.3152, 0.1482, 0.6562], ["O", 0.2404, 0.8349, 0.8357], ["O", 0.7548, 0.1413, 0.7612], ["O", 0.1276, 0.7675, 0.7175], ["Sm", 0.5528, 0.6678, 0.8695], ["O", 0.7673, 0.4081, 0.901], ["Zr", 0.9828, 0.3484, 0.6884], ["Zr", 0.8193, 0.8302, 0.8128], ["O", 0.7598, 0.1348, 0.9003], ["O", 0.1698, 0.0696, 0.9091], ["O", 0.0888, 0.2474, 0.8852], ["Zr", 0.3197, 0.5412, 0.9315], ["O", 0.0074, 0.5107, 0.9636], ["O", 0.3345, 0.677, 0.9633], ["Zr", 0.9463, 0.1326, 0.7477], ["O", 0.7355, 0.6531, 0.8987], ["O", 0.6794, 0.339, 0.9616], ["Zr", 0.9906, 0.6532, 0.6841], ["O", 0.9952, 0.3454, 0.7484], ["O", 0.0218, 0.5606, 0.8534], ["O", 0.5594, 0.1125, 0.8303], ["Zr", 0.9315, 0.8092, 0.9291], ["O", 0.157, 0.8174, 0.6557], ["Sm", 0.5978, 0.4479, 0.9295], ["O", 0.164, 0.198, 0.7613], ["Zr", 0.3666, 0.535, 0.8061], ["O", 0.9897, 0.9739, 0.964], ["Zr", 0.0612, 0.6739, 0.811], ["O", 0.1874, 0.5202, 0.7043], ["Sm", 0.2573, 0.7475, 0.8811], ["O", 0.7752, 0.7782, 0.7671], ["O", 0.3491, 0.6733, 0.6545], ["Zr", 0.7936, 0.3472, 0.7486], ["O", 0.0339, 0.8768, 0.7915], ["O", 0.3359, 0.1937, 0.9632], ["Sm", 0.1562, 0.5829, 0.7505], ["O", 0.4377, 0.3866, 0.7891], ["O", 0.6708, 0.8353, 0.9632], ["Zr", 0.8488, 0.5799, 0.8719], ["O", 0.6792, 0.8738, 0.656], ["O", 0.4581, 0.7283, 0.9067], ["O", 0.8662, 0.9503, 0.9096], ["O", 0.8193, 0.6576, 0.9609], ["O", 0.6463, 0.4093, 0.851], ["Zr", 0.8832, 0.0615, 0.8698], ["Sm", 0.5812, 0.8055, 0.7483], ["Sm", 0.3298, 0.0284, 0.9351], ["O", 0.5778, 0.6482, 0.82], ["O", 0.6686, 0.3558, 0.6567], ["O", 0.9929, 0.9966, 0.8431], ["O", 0.8488, 0.1614, 0.9618], ["O", 0.9187, 0.4802, 0.7105], ["O", 0.1731, 0.3557, 0.9609], ["O", 0.7136, 0.9031, 0.8466], ["Sm", 0.0447, 0.1522, 0.9354], ["O", 0.1778, 0.3412, 0.657], ["Sm", 0.1579, 0.1191, 0.8084], ["O", 0.0323, 0.2029, 0.7046], ["Sm", 0.6148, 0.9387, 0.9298], ["O", 0.8895, 0.0469, 0.7927], ["O", 0.5022, 0.0067, 0.962], ["Zr", 0.5437, 0.3043, 0.8148], ["O", 0.0094, 0.004, 0.657], ["O", 0.3757, 0.613, 0.7645], ["O", 0.0035, 0.5027, 0.6543], ["O", 0.4308, 0.9647, 0.8976], ["Sm", 0.6224, 0.4646, 0.6926], ["Sm", 0.8665, 0.3474, 0.9353], ["O", 0.8338, 0.6642, 0.7117], ["O", 0.947, 0.5874, 0.7681], ["Zr", 0.9669, 0.788, 0.7496], ["Zr", 0.377, 0.2604, 0.7481], ["O", 0.3576, 0.356, 0.7076], ["O", 0.5033, 0.0098, 0.656], ["O", 0.4602, 0.2376, 0.9048], ["O", 0.8733, 0.6813, 0.8308], ["O", 0.4067, 0.4518, 0.8982], ["O", 0.8448, 0.181, 0.6554], ["O", 0.2176, 0.3405, 0.8298], ["O", 0.7226, 0.3152, 0.7937], ["O", 0.1606, 0.5151, 0.9011], ["Zr", 0.1067, 0.4186, 0.8538], ["Zr", 0.3821, 0.943, 0.802], ["O", 0.331, 0.6108, 0.8497], ["O", 0.482, 0.5116, 0.9613], ["O", 0.4964, 0.5016, 0.6549], ["O", 0.0102, 0.9589, 0.721], ["Zr", 0.3693, 0.5452, 0.6857], ["Sm", 0.8212, 0.8405, 0.6881], ["O", 0.2988, 0.0944, 0.7171], ["O", 0.7665, 0.9681, 0.7184], ["O", 0.2281, 0.7899, 0.7771]]}, "structure_after_r2scan": {"lattice_angstrom": [[9.228, 5.328, 0.0], [-9.228, 5.328, 0.0], [0.0, 0.0, 44.313]], "sites_fractional": [["Si", 0.0023, 0.4977, 0.6171], ["Si", 0.1653, 0.8286, 0.6181], ["Si", 0.0065, 0.002, 0.6187], ["Si", 0.1723, 0.3351, 0.6185], ["Si", 0.3382, 0.6695, 0.6177], ["Si", 0.336, 0.1648, 0.6181], ["Si", 0.5006, 0.4987, 0.6176], ["Si", 0.6697, 0.8393, 0.6188], ["Si", 0.5024, 0.0016, 0.6183], ["Si", 0.6688, 0.3349, 0.6197], ["Si", 0.8351, 0.6655, 0.6176], ["Si", 0.8372, 0.1678, 0.6184], ["C", 0.1687, 0.6654, 0.604], ["C", 0.3333, 0.997, 0.6046], ["C", 0.1705, 0.1681, 0.6043], ["C", 0.3356, 0.5012, 0.6038], ["C", 0.5034, 0.8363, 0.6039], ["C", 0.5017, 0.3324, 0.6042], ["C", 0.6685, 0.6689, 0.6052], ["C", 0.8386, 0.0018, 0.6046], ["C", 0.6696, 0.1681, 0.6048], ["C", 0.8358, 0.4999, 0.604], ["C", 0.0015, 0.8334, 0.6043], ["C", 0.0039, 0.3326, 0.6043], ["Si", 0.167, 0.6665, 0.5615], ["Si", 0.3332, 0.9992, 0.5617], ["Si", 0.1672, 0.1671, 0.5617], ["Si", 0.3333, 0.4999, 0.5615], ["Si", 0.5008, 0.834, 0.5615], ["Si", 0.5001, 0.3329, 0.5617], ["Si", 0.6669, 0.6673, 0.5619], ["Si", 0.8343, 0.0003, 0.5618], ["Si", 0.6671, 0.167, 0.562], ["Si", 0.8334, 0.4997, 0.5616], ["Si", 0.0002, 0.8334, 0.5616], ["Si", 0.0007, 0.3329, 0.5616], ["C", 0.1667, 0.5, 0.5475], ["C", 0.3333, 0.8333, 0.5475], ["C", 0.1667, 1.0, 0.5475], ["C", 0.3333, 0.3333, 0.5475], ["C", 0.5, 0.6667, 0.5475], ["C", 0.5, 0.1667, 0.5475], ["C", 0.6667, 0.5, 0.5475], ["C", 0.8333, 0.8333, 0.5475], ["C", 0.6667, 1.0, 0.5475], ["C", 0.8333, 0.3333, 0.5475], ["C", 0.0, 0.6667, 0.5475], ["C", 0.0, 0.1667, 0.5475], ["Si", 0.1667, 0.5, 0.5048], ["Si", 0.3333, 0.8333, 0.5048], ["Si", 0.1667, 1.0, 0.5048], ["Si", 0.3333, 0.3333, 0.5048], ["Si", 0.5, 0.6667, 0.5048], ["Si", 0.5, 0.1667, 0.5048], ["Si", 0.6667, 0.5, 0.5048], ["Si", 0.8333, 0.8333, 0.5048], ["Si", 0.6667, 1.0, 0.5048], ["Si", 0.8333, 0.3333, 0.5048], ["Si", 0.0, 0.6667, 0.5048], ["Si", 0.0, 0.1667, 0.5048], ["C", 0.1667, 0.6667, 0.4905], ["C", 0.3333, 0.0, 0.4905], ["C", 0.1667, 0.1667, 0.4905], ["C", 0.3333, 0.5, 0.4905], ["C", 0.5, 0.8333, 0.4905], ["C", 0.5, 0.3333, 0.4905], ["C", 0.6667, 0.6667, 0.4905], ["C", 0.8333, 0.0, 0.4905], ["C", 0.6667, 0.1667, 0.4905], ["C", 0.8333, 0.5, 0.4905], ["C", 0.0, 0.8333, 0.4905], ["C", 0.0, 0.3333, 0.4905], ["Si", 0.1667, 0.6667, 0.4479], ["Si", 0.3333, 0.0, 0.4479], ["Si", 0.1667, 0.1667, 0.4479], ["Si", 0.3333, 0.5, 0.4479], ["Si", 0.5, 0.8333, 0.4479], ["Si", 0.5, 0.3333, 0.4479], ["Si", 0.6667, 0.6667, 0.4479], ["Si", 0.8333, 0.0, 0.4479], ["Si", 0.6667, 0.1667, 0.4479], ["Si", 0.8333, 0.5, 0.4479], ["Si", 0.0, 0.8333, 0.4479], ["Si", 0.0, 0.3333, 0.4479], ["C", 1.0, 0.5, 0.4339], ["C", 0.1667, 0.8333, 0.4339], ["C", 0.0, 0.0, 0.4339], ["C", 0.1667, 0.3333, 0.4339], ["C", 0.3333, 0.6667, 0.4339], ["C", 0.3333, 0.1667, 0.4339], ["C", 0.5, 0.5, 0.4339], ["C", 0.6667, 0.8333, 0.4339], ["C", 0.5, 1.0, 0.4339], ["C", 0.6667, 0.3333, 0.4339], ["C", 0.8333, 0.6667, 0.4339], ["C", 0.8333, 0.1667, 0.4339], ["Si", 1.0, 0.5, 0.3911], ["Si", 0.1667, 0.8333, 0.3911], ["Si", 0.0, 0.0, 0.3911], ["Si", 0.1667, 0.3333, 0.3911], ["Si", 0.3333, 0.6667, 0.3911], ["Si", 0.3333, 0.1667, 0.3911], ["Si", 0.5, 0.5, 0.3911], ["Si", 0.6667, 0.8333, 0.3911], ["Si", 0.5, 1.0, 0.3911], ["Si", 0.6667, 0.3333, 0.3911], ["Si", 0.8333, 0.6667, 0.3911], ["Si", 0.8333, 0.1667, 0.3911], ["C", 0.1667, 0.6667, 0.3769], ["C", 0.3333, 0.0, 0.3769], ["C", 0.1667, 0.1667, 0.3769], ["C", 0.3333, 0.5, 0.3769], ["C", 0.5, 0.8333, 0.3769], ["C", 0.5, 0.3333, 0.3769], ["C", 0.6667, 0.6667, 0.3769], ["C", 0.8333, 0.0, 0.3769], ["C", 0.6667, 0.1667, 0.3769], ["C", 0.8333, 0.5, 0.3769], ["C", 0.0, 0.8333, 0.3769], ["C", 0.0, 0.3333, 0.3769], ["H", 0.1667, 0.6667, 0.3528], ["H", 0.3333, 0.0, 0.3528], ["H", 0.1667, 0.1667, 0.3528], ["H", 0.3333, 0.5, 0.3528], ["H", 0.5, 0.8333, 0.3528], ["H", 0.5, 0.3333, 0.3528], ["H", 0.6667, 0.6667, 0.3528], ["H", 0.8333, 0.0, 0.3528], ["H", 0.6667, 0.1667, 0.3528], ["H", 0.8333, 0.5, 0.3528], ["H", 0.0, 0.8333, 0.3528], ["H", 0.0, 0.3333, 0.3528], ["Si", 0.9987, 0.5041, 0.0007], ["Si", 0.1579, 0.8303, 0.9982], ["Si", 0.9916, 0.9886, 0.002], ["Si", 0.1642, 0.3409, 0.0004], ["Si", 0.3316, 0.6708, 0.0008], ["Si", 0.3276, 0.1717, 0.9993], ["Si", 0.4942, 0.5017, 0.9999], ["Si", 0.6646, 0.8292, 0.0006], ["Si", 0.5013, 1.0, 0.0004], ["Si", 0.668, 0.3301, 0.9993], ["Si", 0.8261, 0.66, 0.0001], ["Si", 0.8349, 0.1633, 0.9995], ["C", 0.1656, 0.6701, 0.0143], ["C", 0.3297, 0.0011, 0.0119], ["C", 0.1592, 0.1667, 0.0132], ["C", 0.3306, 0.5022, 0.0147], ["C", 0.4992, 0.8337, 0.0147], ["C", 0.4989, 0.3343, 0.0128], ["C", 0.6626, 0.6627, 0.0145], ["C", 0.8307, 0.9972, 0.0148], ["C", 0.6679, 0.1651, 0.014], ["C", 0.8297, 0.4978, 0.0146], ["C", 0.9942, 0.8259, 0.015], ["C", 0.997, 0.3344, 0.0141], ["Si", 0.1666, 0.6679, 0.0567], ["Si", 0.3324, 0.9999, 0.0559], ["Si", 0.165, 0.1669, 0.0565], ["Si", 0.3329, 0.5004, 0.057], ["Si", 0.4999, 0.8334, 0.0569], ["Si", 0.5003, 0.3337, 0.0561], ["Si", 0.6659, 0.6655, 0.0569], ["Si", 0.8326, 0.9997, 0.057], ["Si", 0.6674, 0.1665, 0.0566], ["Si", 0.8324, 0.4996, 0.0568], ["Si", 0.9988, 0.8311, 0.0571], ["Si", 0.9992, 0.3332, 0.0567], ["C", 0.1667, 0.5, 0.0709], ["C", 0.3333, 0.8333, 0.0709], ["C", 0.1667, 1.0, 0.0709], ["C", 0.3333, 0.3333, 0.0709], ["C", 0.5, 0.6667, 0.0709], ["C", 0.5, 0.1667, 0.0709], ["C", 0.6667, 0.5, 0.0709], ["C", 0.8333, 0.8333, 0.0709], ["C", 0.6667, 1.0, 0.0709], ["C", 0.8333, 0.3333, 0.0709], ["C", 0.0, 0.6667, 0.0709], ["C", 0.0, 0.1667, 0.0709], ["Si", 0.1667, 0.5, 0.1136], ["Si", 0.3333, 0.8333, 0.1136], ["Si", 0.1667, 1.0, 0.1136], ["Si", 0.3333, 0.3333, 0.1136], ["Si", 0.5, 0.6667, 0.1136], ["Si", 0.5, 0.1667, 0.1136], ["Si", 0.6667, 0.5, 0.1136], ["Si", 0.8333, 0.8333, 0.1136], ["Si", 0.6667, 1.0, 0.1136], ["Si", 0.8333, 0.3333, 0.1136], ["Si", 0.0, 0.6667, 0.1136], ["Si", 0.0, 0.1667, 0.1136], ["C", 0.1667, 0.6667, 0.1279], ["C", 0.3333, 0.0, 0.1279], ["C", 0.1667, 0.1667, 0.1279], ["C", 0.3333, 0.5, 0.1279], ["C", 0.5, 0.8333, 0.1279], ["C", 0.5, 0.3333, 0.1279], ["C", 0.6667, 0.6667, 0.1279], ["C", 0.8333, 0.0, 0.1279], ["C", 0.6667, 0.1667, 0.1279], ["C", 0.8333, 0.5, 0.1279], ["C", 0.0, 0.8333, 0.1279], ["C", 0.0, 0.3333, 0.1279], ["Si", 0.1667, 0.6667, 0.1705], ["Si", 0.3333, 0.0, 0.1705], ["Si", 0.1667, 0.1667, 0.1705], ["Si", 0.3333, 0.5, 0.1705], ["Si", 0.5, 0.8333, 0.1705], ["Si", 0.5, 0.3333, 0.1705], ["Si", 0.6667, 0.6667, 0.1705], ["Si", 0.8333, 0.0, 0.1705], ["Si", 0.6667, 0.1667, 0.1705], ["Si", 0.8333, 0.5, 0.1705], ["Si", 0.0, 0.8333, 0.1705], ["Si", 0.0, 0.3333, 0.1705], ["C", 1.0, 0.5, 0.1845], ["C", 0.1667, 0.8333, 0.1845], ["C", 0.0, 0.0, 0.1845], ["C", 0.1667, 0.3333, 0.1845], ["C", 0.3333, 0.6667, 0.1845], ["C", 0.3333, 0.1667, 0.1845], ["C", 0.5, 0.5, 0.1845], ["C", 0.6667, 0.8333, 0.1845], ["C", 0.5, 1.0, 0.1845], ["C", 0.6667, 0.3333, 0.1845], ["C", 0.8333, 0.6667, 0.1845], ["C", 0.8333, 0.1667, 0.1845], ["Si", 1.0, 0.5, 0.2273], ["Si", 0.1667, 0.8333, 0.2273], ["Si", 0.0, 0.0, 0.2273], ["Si", 0.1667, 0.3333, 0.2273], ["Si", 0.3333, 0.6667, 0.2273], ["Si", 0.3333, 0.1667, 0.2273], ["Si", 0.5, 0.5, 0.2273], ["Si", 0.6667, 0.8333, 0.2273], ["Si", 0.5, 1.0, 0.2273], ["Si", 0.6667, 0.3333, 0.2273], ["Si", 0.8333, 0.6667, 0.2273], ["Si", 0.8333, 0.1667, 0.2273], ["C", 0.1667, 0.6667, 0.2415], ["C", 0.3333, 0.0, 0.2415], ["C", 0.1667, 0.1667, 0.2415], ["C", 0.3333, 0.5, 0.2415], ["C", 0.5, 0.8333, 0.2415], ["C", 0.5, 0.3333, 0.2415], ["C", 0.6667, 0.6667, 0.2415], ["C", 0.8333, 0.0, 0.2415], ["C", 0.6667, 0.1667, 0.2415], ["C", 0.8333, 0.5, 0.2415], ["C", 0.0, 0.8333, 0.2415], ["C", 0.0, 0.3333, 0.2415], ["H", 0.1667, 0.6667, 0.2657], ["H", 0.3333, 0.0, 0.2657], ["H", 0.1667, 0.1667, 0.2657], ["H", 0.3333, 0.5, 0.2657], ["H", 0.5, 0.8333, 0.2657], ["H", 0.5, 0.3333, 0.2657], ["H", 0.6667, 0.6667, 0.2657], ["H", 0.8333, 0.0, 0.2657], ["H", 0.6667, 0.1667, 0.2657], ["H", 0.8333, 0.5, 0.2657], ["H", 0.0, 0.8333, 0.2657], ["H", 0.0, 0.3333, 0.2657], ["O", 0.7544, 0.2062, 0.707], ["O", 0.0269, 0.7203, 0.9004], ["O", 0.1417, 0.5038, 0.8061], ["Zr", 0.1964, 0.1735, 0.685], ["O", 0.3612, 0.1663, 0.8429], ["O", 0.8387, 0.6635, 0.6552], ["O", 0.5518, 0.9022, 0.7926], ["O", 0.1403, 0.8341, 0.9609], ["O", 0.3766, 0.101, 0.7825], ["O", 0.5945, 0.3286, 0.7375], ["Zr", 0.299, 0.2283, 0.88], ["Zr", 0.6588, 0.0166, 0.6865], ["O", 0.5645, 0.6536, 0.7063], ["O", 0.4858, 0.894, 0.7139], ["Zr", 0.7409, 0.1011, 0.8068], ["O", 0.9022, 0.2154, 0.8402], ["Sm", 0.6077, 0.1738, 0.8781], ["Sm", 0.32, 0.931, 0.6922], ["O", 0.3286, 0.1521, 0.6551], ["O", 0.2394, 0.8198, 0.8357], ["O", 0.7616, 0.1249, 0.7622], ["O", 0.1212, 0.7529, 0.7179], ["Sm", 0.5577, 0.655, 0.8701], ["O", 0.7761, 0.3971, 0.9013], ["Zr", 0.9758, 0.3316, 0.6893], ["Zr", 0.8202, 0.812, 0.8138], ["O", 0.7754, 0.1261, 0.8984], ["O", 0.1772, 0.0534, 0.9064], ["O", 0.0912, 0.2332, 0.8858], ["Zr", 0.329, 0.5373, 0.9334], ["O", 0.0024, 0.5164, 0.9647], ["O", 0.3336, 0.6748, 0.9638], ["Zr", 0.9486, 0.1101, 0.7473], ["O", 0.7442, 0.6432, 0.8997], ["O", 0.6782, 0.3262, 0.9626], ["Zr", 0.9885, 0.6383, 0.6837], ["O", 0.9899, 0.3253, 0.7434], ["O", 0.0229, 0.5435, 0.8541], ["O", 0.5626, 0.0964, 0.8293], ["Zr", 0.9354, 0.796, 0.9306], ["O", 0.1505, 0.8079, 0.6555], ["Sm", 0.6044, 0.4386, 0.9311], ["O", 0.1663, 0.198, 0.7625], ["Zr", 0.3647, 0.5152, 0.8069], ["O", 0.982, 0.9592, 0.9652], ["Zr", 0.0611, 0.6557, 0.8115], ["O", 0.1846, 0.5078, 0.7022], ["Sm", 0.2545, 0.7334, 0.8823], ["O", 0.7674, 0.7427, 0.7694], ["O", 0.3497, 0.6748, 0.6542], ["Zr", 0.7894, 0.3257, 0.7488], ["O", 0.0332, 0.8488, 0.7929], ["O", 0.3115, 0.1839, 0.9626], ["Sm", 0.1567, 0.5642, 0.75], ["O", 0.4366, 0.3686, 0.7902], ["O", 0.6695, 0.821, 0.9647], ["Zr", 0.8537, 0.5682, 0.8729], ["O", 0.6779, 0.8641, 0.6558], ["O", 0.4585, 0.7162, 0.9077], ["O", 0.8746, 0.9379, 0.9108], ["O", 0.8156, 0.6499, 0.9622], ["O", 0.648, 0.4006, 0.8506], ["Zr", 0.8918, 0.0473, 0.8713], ["Sm", 0.5844, 0.7889, 0.7499], ["Sm", 0.3362, 0.0174, 0.9361], ["O", 0.5749, 0.6367, 0.8193], ["O", 0.6697, 0.3455, 0.6559], ["O", 0.9937, 0.9749, 0.8439], ["O", 0.8511, 0.1574, 0.9621], ["O", 0.9089, 0.4648, 0.7103], ["O", 0.1681, 0.3618, 0.9624], ["O", 0.7185, 0.8917, 0.8471], ["Sm", 0.0793, 0.1498, 0.9378], ["O", 0.1819, 0.3377, 0.6563], ["Sm", 0.1617, 0.0975, 0.8085], ["O", 0.0257, 0.1788, 0.7028], ["Sm", 0.6303, 0.9382, 0.9307], ["O", 0.8881, 0.0187, 0.7919], ["O", 0.509, 0.0009, 0.9634], ["Zr", 0.5489, 0.2897, 0.8143], ["O", 0.0224, 0.0065, 0.6561], ["O", 0.3743, 0.5875, 0.7649], ["O", 0.0016, 0.4902, 0.6545], ["O", 0.4399, 0.9545, 0.8985], ["Sm", 0.6236, 0.4552, 0.6926], ["Sm", 0.9175, 0.356, 0.9313], ["O", 0.8349, 0.655, 0.7117], ["O", 0.9445, 0.5626, 0.7696], ["Zr", 0.9562, 0.7614, 0.7511], ["Zr", 0.375, 0.2524, 0.7483], ["O", 0.3623, 0.3588, 0.7079], ["O", 0.503, 0.0033, 0.6556], ["O", 0.4631, 0.2277, 0.9049], ["O", 0.8743, 0.6645, 0.8318], ["O", 0.402, 0.4355, 0.9001], ["O", 0.8421, 0.1714, 0.6556], ["O", 0.2312, 0.3234, 0.8338], ["O", 0.7257, 0.2968, 0.7941], ["O", 0.1529, 0.4948, 0.904], ["Zr", 0.1093, 0.4014, 0.8542], ["Zr", 0.3827, 0.9285, 0.8022], ["O", 0.3271, 0.5915, 0.8509], ["O", 0.4773, 0.5048, 0.9625], ["O", 0.4931, 0.4951, 0.6544], ["O", 0.9925, 0.9419, 0.7296], ["Zr", 0.3751, 0.5495, 0.6844], ["Sm", 0.8376, 0.8447, 0.688], ["O", 0.2837, 0.0925, 0.716], ["O", 0.7629, 0.9592, 0.7185], ["O", 0.2299, 0.7701, 0.7783]]}, "definitions": "The barrier for holes is the channel's valence edge less the insulator's, and that for electrons is the insulator's conduction edge less the channel's. By our own rule, the glass's valence edge passes over one filled level for every 20 anions, which in oxides usually puts it 0.2 to 0.7 eV under the highest, and with nitrogen can put it further. Its conduction edge passes over up to as many empty levels that are spread over fewer than ten atoms.", "run_times": ["r²SCAN and HSE06 on the channel's crystal in our DFT code (8 atoms): 8 s on 16 vCPUs (Intel Xeon).", "melt, quench and vibrations of the glass with PET-MAD, 6 runs (98 atoms): 1,006 to 2,335 s each on 4 vCPUs (AMD EPYC, Intel Xeon).", "r²SCAN relaxation of the glass in our DFT code, 6 runs (98 atoms): 217 to 814 s each on 16 vCPUs (Intel Xeon).", "levels of the glass in our DFT code, once with HSE06 and twice with dielectric-dependent PBE0, 6 runs (98 atoms): 356 to 635 s each on 16 vCPUs (Intel Xeon).", "melt and quench of the insulator on the channel with PET-MAD, 10 runs (278 atoms): 809 to 1,934 s each on 16 vCPUs (AMD EPYC, Intel Xeon).", "r²SCAN relaxation of the stack in our DFT code, 10 runs (374 atoms): 261 to 964 s each on 16 vCPUs (Intel Xeon)."]}